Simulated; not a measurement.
{"formula": "Ti2AlN", "space_group": "R3m", "property": "phonon spectrum", "method": {"name": "harmonic phonons by finite displacements in r²SCAN", "program": "The DFT code for the forces and phonopy 4.13 for the interpolation, with our own scripts for the force constants and sums", "known_error": "In our tests on crystals that r²SCAN makes metals without moments, the entropy at 298 K was typically 2% from the measured one and at worst 13% too low (13 crystals), the highest optical frequency at Γ, without any longitudinal shift, typically 4% and at worst 14% (14), and the zone's boundary wasn't tested."}, "notes": ["The force constants are from frozen waves at 8 distinct wavevectors, on a superlattice that is at least 11 Å across.", "The electrons are smeared by 0.15 eV, which weakens any anomaly that comes from the Fermi surface.", "The sums over the modes are given whether or not the crystal survives to each temperature, and leave out anharmonicity, thermal expansion and the electrons' part.", "The k-points can move a metal's low modes far: in our tests a denser mesh raised one by half in one metal, and made a large imaginary one real in another.", "An instability that the Fermi surface causes between the calculated wavevectors could be missed, as could a weak one to a uniform strain.", "The Debye temperature is that of a Debye spectrum with the same mean frequency, and can lie far from the usual one, which rests on the sound waves.", "The dispersion's lines are in the reciprocal axes of the conventional cell, and run from Γ up to the wave that doubles the primitive cell. A point with * is interpolated, which is least sure for the lowest branches, and can make a real mode imaginary.", "Wavevectors q are in the reciprocal axes of the conventional cell."], "caution": "The crystal's structure or ground state is in some doubt; see the notes after the results.", "structure": {"cell": {"a": 2.968, "c": 20.575}, "sites": [["Ti", "3a", 0, 0, 0], ["Ti", "3a", 0, 0, 0.2196], ["Al", "3a", 0, 0, 0.4425], ["N", "3a", 0, 0, 0.6105]], "relaxed_in": "r²SCAN", "starting_structure": "a calculated one from the Alexandria database"}, "values": {"has_imaginary_modes": false, "highest_frequency_cm-1": 623, "optical_frequencies_at_gamma_cm-1": [180, 180, 233, 233, 349, 364, 530, 601, 601], "frequencies_at_zone_boundary_cm-1": {"q = (0, 0, 3/2)": [104, 104, 144, 144, 162, 237, 237, 255, 392, 528, 602, 602], "q = (0, 1/2, 1)": [168, 235, 265, 270, 279, 295, 313, 337, 378, 528, 616, 619], "q = (1/2, 0, 1/2)": [173, 238, 269, 274, 277, 295, 321, 339, 374, 528, 617, 618]}, "dispersion_cm-1": {"(ζ, 0, 0)": {"ζ = 0": [0, 0, 0, 180, 180, 233, 233, 349, 364, 530, 601, 601], "ζ = 3/8*": [166, 232, 249, 255, 274, 278, 300, 344, 367, 535, 605, 613], "ζ = 3/4": [161, 163, 200, 215, 246, 263, 281, 318, 371, 535, 589, 607], "ζ = 9/8*": [111, 112, 166, 169, 184, 244, 250, 294, 383, 533, 592, 603], "ζ = 3/2": [168, 235, 265, 270, 279, 295, 313, 337, 378, 528, 616, 619]}, "(ζ, ζ, 0)": {"ζ = 0": [0, 0, 0, 180, 180, 233, 233, 349, 364, 530, 601, 601], "ζ = 1/6*": [170, 188, 213, 241, 254, 264, 280, 346, 358, 541, 594, 605], "ζ = 1/4": [198, 243, 249, 270, 276, 287, 318, 350, 368, 539, 610, 619], "ζ = 1/3*": [197, 255, 266, 279, 288, 310, 327, 339, 369, 540, 619, 622], "ζ = 1/2": [168, 235, 265, 270, 279, 295, 313, 337, 378, 528, 616, 619]}, "(0, 0, ζ)": {"ζ = 0": [0, 0, 0, 180, 180, 233, 233, 349, 364, 530, 601, 601], "ζ = 3/8*": [33, 33, 51, 176, 176, 233, 233, 331, 375, 530, 601, 601], "ζ = 3/4*": [64, 64, 99, 167, 167, 235, 235, 303, 385, 529, 601, 601], "ζ = 9/8*": [90, 90, 142, 153, 153, 237, 237, 272, 390, 528, 602, 602], "ζ = 3/2": [104, 104, 144, 144, 162, 237, 237, 255, 392, 528, 602, 602]}}, "density_of_states": {"bin_width_cm-1": 40, "percent_of_modes": [0, 0, 1, 3, 10, 9, 22, 12, 9, 8, 0, 0, 0, 8, 3, 13]}, "mean_frequency_cm-1": 344, "mean_frequency_by_element_cm-1": {"Ti": 286, "Al": 248, "N": 555}, "debye_temperature_of_the_mean_frequency_K": 660, "widest_gap_cm-1": 136, "branch_groups": [{"branches": 9, "range_cm-1": [0, 392], "kinetic_energy_percent": {"Ti": 64, "Al": 33}}, {"branches": 1, "range_cm-1": [528, 541], "kinetic_energy_percent": {"N": 88, "Ti": 12}}, {"branches": 2, "range_cm-1": [586, 623], "kinetic_energy_percent": {"N": 93}}], "zero_point_energy_meV_per_atom": 63.9, "vibrational_free_energy_meV_per_atom": {"50 K": 64, "100 K": 63, "200 K": 56, "298 K": 42, "600 K": -40, "1000 K": -204}, "vibrational_entropy_J_per_K_mol_atoms": {"50 K": 0.3, "100 K": 2.8, "200 K": 10.6, "298 K": 17.7, "600 K": 33.0, "1000 K": 45.2}, "isochoric_heat_capacity_J_per_K_mol_atoms": {"50 K": 1.2, "100 K": 6.9, "200 K": 15.6, "298 K": 19.6, "600 K": 23.4, "1000 K": 24.4}, "isochoric_specific_heat_at_298_K_J_per_g_K": 0.574, "mean_on_site_force_constant_N_per_m": {"Ti": 252, "Al": 106, "N": 263}, "rms_displacement_along_one_axis_at_298_K_Å": {"Ti": 0.054, "Al": 0.079, "N": 0.06}, "rms_displacement_along_one_axis_at_0_K_Å": {"Ti": 0.037, "Al": 0.053, "N": 0.049}, "rms_displacement_by_axis_at_298_K_Å": {"Ti": {"c": 0.055, "perpendicular to c": 0.054}, "Al": {"c": 0.062, "perpendicular to c": 0.086}, "N": {"c": 0.065, "perpendicular to c": 0.057}}}, "measured": ["Measured on Ti2AlN (211 MAX phase, P63/mmc): Debye temperature 740 K (from elastic constants).", "Measured on Ti2AlN (211 MAX phase, P63/mmc): Debye temperature 761 K (calorimetric)."], "ground_state": {"method": "r²SCAN", "program": "dft", "energy_above_hull_meV_per_atom": 25, "magnetic_order": "none"}, "notes_on_the_results": {"notes": ["The zone's boundary is listed only where a wave doubles the cell. The softest mode there has 86% of its kinetic energy on Ti and 12% on N, and moves the atoms mostly perpendicular to c.", "The remaining notes are on the crystal's structure and ground state.", "The crystal lies 25 meV per atom above another structure of this formula, one from the Materials Project in space group P6_3/mmc."]}, "run_times": {"this_property": ["r²SCAN single point (4 atoms, 3,200 k-points): 21 s on 4 vCPUs (AMD EPYC).", "r²SCAN single point, 56 runs: from 15 s (4 atoms, 3,200 k-points) to 2.1 min (16 atoms, 800 k-points) on 16 vCPUs, summing to 48 min.", "phonopy, phonon spectrum and thermal properties from given force constants (4 atoms): 1 s on 4 vCPUs (Intel Xeon).", "phonopy, phonon density of states from given force constants (4 atoms): 1 s on 4 vCPUs (Intel Xeon).", "phonopy, phonon dispersion from given force constants (4 atoms): 2 s on 4 vCPUs (Intel Xeon).", "Together these used 13 vCPU-hours."]}}